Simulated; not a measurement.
{"formula": "PrBO3", "space_group": "Pnma", "property": "point defect", "of": {"defect": "Pr vacancy"}, "method": {"name": "HSE06 supercell at one k-point, with the atoms held where r²SCAN left them after a search in PBEsol, and corrected for its size", "program": "VASP 6.6.1, with our DFT code for the band gap and the permittivities, and pydefect 0.10.1 for the correction", "known_error": "This sort of defect wasn't checked systematically, but donors' levels deeper than 0.1 eV were 0.3 eV from measured ones on average, and anion vacancies' 0.5 eV; it binds localised holes less deeply than our study in r²SCAN, by up to 2 eV in the widest gaps."}, "notes": ["Charges from +3 to −3 were calculated, in a supercell of 80 atoms whose images lie 10.1 Å apart. There, at one mean-value k-point, away from Γ, VASP relaxed 49 defect structures with PBEsol, and then, with r²SCAN, the best at each charge that the defect held. A relaxation stops, often at its first step in the second functional, once it is predicted to gain under 4 meV more in the first or 8 meV in the second, and that gain is counted. One that runs out of steps may have up to 50 meV left. The size correction (after Kumagai and Oba) uses a static permittivity of 11.2 to 14.6 by axis.", "Only the nearest neighbours are listed, so longer bonds may be left out.", "The remaining notes are on the crystal's structure and ground state.", "Pr is calculated as trivalent, with its 4f electrons held in the core, so their moment and levels are left out. Its PAW file is pslibrary's, regenerated with an added f projector that was set by agreement with VASP.", "Pr's filled 4f level can really lie above the anions' bands, and narrow the gap greatly.", "The gap in r²SCAN is usually too narrow, unless a real 4f level lies inside it."], "caution": "Some of these results are doubtful; see the notes after them.", "values": {"host_band_gap_eV": 6.34, "stable_charges": [1, -1, -3], "transition_levels": [{"charges": "+1/-1", "above_valence_band_eV": 1.01, "below_conduction_band_eV": 5.34}, {"charges": "-1/-3", "above_valence_band_eV": 1.6, "below_conduction_band_eV": 4.75}]}, "structure": {"cell": {"a": 5.799, "b": 5.074, "c": 8.178}, "sites": [["Pr", "4c", 0.2428, 0.25, 0.0846], ["B", "4c", 0.0837, 0.25, 0.7384], ["O", "4c", 0.0992, 0.25, 0.5717], ["O", "8d", 0.0878, 0.0167, 0.8234]], "relaxed_in": "r²SCAN", "starting_structure": "a calculated one from the Materials Project"}, "ground_state": {"method": "r²SCAN", "program": "our DFT code", "energy_above_hull_meV_per_atom": 0, "magnetic_order_without_4f_moments": "none"}, "notes_on_the_results": {"notes": ["VASP then ran HSE06 on five of the defect's structures and on the perfect cell, with the atoms held. Those are the states that were stable in r²SCAN or might become so, and the hybrid hasn't tested any other charge. The valence-band top is the perfect cell's highest level, moved by r²SCAN's step from its k-point to the true top, and the gap of 6.3 eV is HSE06's by our DFT code. The 4f electrons of Pr are held in the core, so any band edge, level or trapping that they would bring is left out.", "As the Fermi level rises through the gap, the defect's charge goes from +1 to −1, then −3. (+1/−1) lies 1.01 eV above the valence-band top and 5.34 eV below the conduction-band bottom. It takes more than one electron at once (negative U), and there the charge 0 lies 0.95 eV higher. (−1/−3) lies 1.60 eV above the valence-band top and 4.75 eV below the conduction-band bottom. It takes more than one electron at once (negative U), and there the charge −2 lies 0.20 eV higher.", "Counting from the valence-band top, the study from r²SCAN's energies, in the same gap, has (+1/−2) unsettled at 0.95 eV; (−2/−3) at 2.09 eV. That study's energy at a charge of −2 isn't plain r²SCAN's, whose self-interaction tends to spread a carrier. The trapped hole's energy is taken from its orbital, as calculated in the same structure without that carrier.", "At a charge of −3, its 9 nearest O (at first 2.43 to 2.70 Å away) move about 0.25 Å outwards. At a charge of −1, one O atom nearby moves 1.0 Å, and then has 1 B at 1.36 Å, while 3 other O atoms move 0.7 to 0.9 Å towards the site, and two O have formed a bond of 1.49 Å. At a charge of +1, one O atom nearby moves 2.6 Å, into the empty site, and then has 2 O at 1.46 Å, while one other O atom moves 2.1 Å towards the site.", "At a charge of +1, HSE06 leaves a force of 1.1 eV/Å, net of any in the perfect cell, on an atom, so that state might gain up to some tenths of an eV by relaxing. With self-interaction taken out, the study in r²SCAN traps a hole 2.09 eV from the valence-band top, at a charge of −2. Methods can differ by half an eV or more on such a carrier, even on one structure.", "At a charge of 0 at least one starting structure didn't settle, or rearranged the whole cell, and is left out. At a charge of −1 or above, the vacancy's holes can bond the anions around it in many ways. So further starting structures brought those anions together, or moved one towards the empty site. The most promising new structures, if any, were also relaxed in r²SCAN, and count where it finds them clearly lower. A still lower one isn't ruled out. A real Pr ion may take a hole itself, and turn tetravalent, so a state or level that has holes on other atoms may not be real.", "HSE06 often makes so wide a gap too narrow, by a few tenths of an eV or, in the widest, by over 2 eV, so levels may lie further from one edge or both than is given, and one just inside the true gap may be missed.", "The remaining notes are on the crystal's structure and ground state.", "Only estimates put some other structures of this formula higher, so one may still be lower. They rest on stored DFT results in VASP's r²SCAN, shifted by a fit to the scale of our DFT code's r²SCAN. Only the shift depends on structures that a learned potential relaxed."]}, "run_times": {"this_property": ["Our DFT code, r²SCAN single point (20 atoms, 36 k-points): 9 s on 4 vCPUs (AMD EPYC).", "Our DFT code, HSE06 single point with band energies (20 atoms, 24 k-points, bands at 1 k-point): 40 s on 16 vCPUs (AMD EPYC).", "Our DFT code, r²SCAN single point with band energies (20 atoms, 90 k-points, bands at 4 k-points): 12 s on 4 vCPUs (AMD EPYC).", "Our DFT code, r²SCAN DFPT Γ-point phonons, permittivity and Born charges with their ground state (20 atoms, 36 k-points, 144-point k-mesh for the field's response in a reduced basis): 3.3 min on 16 vCPUs (AMD EPYC).", "pydefect, finite-size charge corrections, 75 runs: 2 to 6 s each on 4 vCPUs, summing to 3.2 min.", "Its runs, timed or not, include those on the perfect crystal, and the semilocal search for the defect's structures."]}}